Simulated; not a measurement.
{"formula": "Pr3Au3Sb4", "space_group": "I-43d", "property": "Mössbauer parameters", "of": {"nucleus": "121Sb"}, "method": {"name": "r²SCAN+rVV10", "program": "our DFT code", "known_error": "In our tests its isomer shifts missed 16 measured ones by 0.5 mm/s on average, and its quadrupole couplings missed 83 measured ones of various elements, three of them Sb's, by 10% in the median."}, "notes": ["The parameters are for atoms at rest. Velocities are for the γ ray of 37.13 keV. The coupling is eQVzz, for the ground level's tabulated quadrupole moment Q of −543 mb (Stone, IAEA, INDC(NDS)-0833, 2021).", "The isomer shift is against InSb, from the density at the nucleus by a straight line that is fitted to the measured shifts of 16 sites. In our tests that line put InSb itself at +0.47 mm/s, and not at zero. How well it ranks similar crystals hasn't been tested. Any hyperfine field from the 4f moments of Pr is left out.", "Spin–orbit coupling is left out, which can move the gradients at and beside Au and Sb. In our tests it moved some heavy elements' by next to nothing, and Bi's in Bi₂Se₃ by over half.", "The remaining notes are on the crystal's structure and ground state.", "Pr is calculated as trivalent, with its 4f electrons held in the core, so their moment and levels are left out. Its PAW file is pslibrary's, regenerated with an added f projector that was set by agreement with VASP.", "Without spin–orbit coupling, a narrow gap in r²SCAN+rVV10 of a compound of Sb, Te, Hg or Tl can be too wide as well as too narrow.", "With spin–orbit coupling a gap in r²SCAN+rVV10 is usually too narrow, so it needn't be nearer the real one than the gap without.", "The ground state's values with spin–orbit coupling are our DFT code's without it, plus the changes that VASP finds in r²SCAN, since our DFT code can't add it with our PAW files that hold 4f electrons in the core."], "caution": "The crystal's structure or ground state is in some doubt; see the notes after the results.", "structure": {"cell": {"a": 10.079}, "sites": [["Pr", "12a", 0.375, 0, 0.25], ["Au", "12b", 0.875, 0, 0.25], ["Sb", "16c", 0.0852, 0.0852, 0.0852]], "relaxed_in": "r²SCAN+rVV10", "starting_structure": "a calculated one from the Materials Project"}, "values": {"sites": {"Sb": {"isomer_shift_mm_per_s": 0.42, "quadrupole_coupling_mm_per_s": 10.22, "Vzz_1e21_V_per_m2": -23.3, "asymmetry": 0, "Vzz_axis": "along ⟨111⟩"}}}, "ground_state": {"method": "r²SCAN+rVV10", "program": "our DFT code", "energy_above_hull_meV_per_atom": 0, "magnetic_order_without_4f_moments": "none"}, "notes_on_the_results": {"notes": ["By Löwdin's projections, Sb's valence shell holds 1.66 s and 3.77 p electrons, of which the p orbital along the axis of Vzz holds 1.38 electrons, and the two across it 1.19 each on average. These counts move charge from anions to cations, so they compare only between sites with like neighbours, and to about 0.03 electron. In our tests an imbalance of under 0.2 electron followed the gradient poorly. In a few test crystals an s electron was worth about −19 mm/s of shift, and a p electron +1.", "The remaining notes are on the crystal's structure and ground state.", "The ground state's band edges weren't searched for again with spin–orbit coupling, so its gap with that may be too wide."]}, "run_times": {"this_property": ["Our DFT code, r²SCAN+rVV10 single point with electric field gradients (20 atoms, 5×5×5 k-mesh): 42 s on 4 vCPUs (AMD EPYC).", "Our DFT code, r²SCAN+rVV10 single point (20 atoms, 5×5×5 k-mesh): 64 s on 4 vCPUs (AMD EPYC).", "Together these used 7.1 vCPU-minutes."]}}